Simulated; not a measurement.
{"formula": "AcInO3", "space_group": "Pnma", "property": "spin–orbit splittings at the band edges", "method": {"name": "r²SCAN with spin–orbit coupling", "program": "dft", "known_error": "In our tests on 11 semiconductors with no atom heavier than tellurium, r²SCAN's split-off energies were typically 5% under the measured ones (in Carrier and Wei, arXiv:cond-mat/0403409), while its gaps are usually too narrow, and its spin splittings have had only one test against measurement (Sakano et al., arXiv:1205.3005)."}, "notes": ["The bands, and so the gap, were made self-consistent with spin–orbit coupling, with no atom moved.", "The crystal has an inversion, which with time reversal keeps every level twofold, so no band's spins are split.", "The remaining notes are on the crystal's structure and ground state.", "The gap in r²SCAN is typically 20 to 30% too narrow, by our tests."], "values": {"r²SCAN_gap_without_the_coupling_eV": 3.14, "r²SCAN_gap_with_the_coupling_eV": 3.14, "valence_top_at": "Γ", "conduction_bottom_at": "Γ", "valence_spin_splitting_meV": 0, "valence_spin_splitting_coefficient_α_eV_Å": 0, "conduction_spin_splitting_meV": 0, "conduction_spin_splitting_coefficient_α_eV_Å": 0}, "structure": {"cell": {"a": 5.998, "b": 8.363, "c": 5.875}, "sites": [["In", "4a", 0, 0, 0], ["Ac", "4c", 0.0446, 0.25, 0.4888], ["O", "4c", 0.468, 0.25, 0.594], ["O", "8d", 0.2061, 0.5506, 0.7051]], "relaxed_in": "r²SCAN", "starting_structure": "a calculated one from the Open Quantum Materials Database"}, "ground_state": {"method": "r²SCAN", "program": "dft", "energy_above_hull_meV_per_atom": 0, "magnetic_order": "none"}, "notes_on_the_results": {"notes": ["Without the coupling, neither edge is a threefold level that lies clear of the other bands, so no split-off energy is given."]}, "run_times": {"this_property": ["r²SCAN+SOC single point with band energies (20 atoms, 36 k-points, with a search for the band edges over many further k-points): 12 min on 16 vCPUs (Intel Xeon)."]}}